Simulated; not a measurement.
{"formula": "CuC10N4H4S4Cl2", "space_group": "P-1", "property": "magnetic ground state among collinear orders", "method": {"name": "r²SCAN+rVV10", "program": "dft", "known_error": "On insulators without a U in our tests, it told rightly whether a magnet has a net moment or is an antiferromagnet in 124 of 135, missed measured ordered moments by 0.4 μB on average, and gave an order to 9 of 22 that really have none. Its competing phases and elements may have used one too. Put on one zero, their energies agreed within 0.13 meV per atom in nine of ten, but about one magnetic run in fifty ended in another state."}, "notes": ["The moments are spins alone, and a site's is that within a sphere whose radius is about 0.4 of its atom's shortest bond.", "A label such as N2 counts that element's sites, in the structure's order.", "r²SCAN binds monovalent Cu in halides too weakly against divalent Cu and the metal, by 0.3 to 0.5 eV for each Cu atom in our tests against measurement. So it makes the real CuCl, CuBr and CuI unstable, and halides with less Cu too stable.", "Without a U, the gap in r²SCAN+rVV10 of a compound with moments on an open d shell can be several times too narrow."], "caution": "Some of these results are doubtful; see the notes after them.", "structure": {"cell": {"a": 3.807, "b": 7.917, "c": 11.31, "alpha": 99.29, "beta": 97.78, "gamma": 91.88}, "sites": [["Cu", "1a", 0, 0, 0], ["C", "2i", 0.0601, 0.6605, 0.8576], ["C", "2i", 0.0787, 0.5326, 0.7607], ["C", "2i", 0.1336, 0.1565, 0.2717], ["C", "2i", 0.134, 0.2943, 0.3696], ["C", "2i", 0.4076, 0.0471, 0.4629], ["N", "2i", 0.0192, 0.4448, 0.3539], ["N", "2i", 0.0389, 0.1811, 0.1582], ["H", "2i", 0.1278, 0.6405, 0.9499], ["H", "2i", 0.1708, 0.4082, 0.7751], ["S", "2i", 0.2534, 0.9613, 0.3112], ["S", "2i", 0.2956, 0.2557, 0.5138], ["Cl", "2i", 0.3448, 0.1716, 0.9205]], "relaxed_in": "r²SCAN+rVV10", "starting_structure": "a measured one from the Crystallography Open Database"}, "values": {"magnetic_order": "antiferromagnetic", "kind_of_order_is_decided_in_this_method": true, "net_moment_μB_per_formula_unit": 0.0, "site_moments_μB": {"Cu": [0.6, -0.6], "N2": [0.05, -0.05], "Cl": [0.08, -0.08]}, "list_of_orders": [{"order": "the ground state's order (spins opposed in all of the Cu–Cu pairs at 3.81 Å, all at 7.92 Å and none at 11.31 Å)", "energy_meV_per_magnetic_atom": -1.2}, {"order": "spins opposed in all of the Cu–Cu pairs at 3.81 Å, all at 7.92 Å and all at 11.31 Å", "energy_meV_per_magnetic_atom": -1.1}, {"order": "spins opposed in none of the Cu–Cu pairs at 3.81 Å, all at 7.92 Å and none at 11.31 Å", "energy_meV_per_magnetic_atom": -0.6}, {"order": "spins opposed in none of the Cu–Cu pairs at 3.81 Å, all at 7.92 Å and all at 11.31 Å", "energy_meV_per_magnetic_atom": -0.6}, {"order": "parallel spins", "energy_meV_per_magnetic_atom": 0}]}, "ground_state": {"method": "r²SCAN+rVV10", "program": "dft", "energy_above_hull_meV_per_atom": 293}, "notes_on_the_results": {"notes": ["By their coarse meshes of k-points, the list's energies can be several meV off.", "Spins are opposed in all of the Cu–Cu pairs at 3.81 Å. The spins form alternating (1 −1 0) layers, 3.5 Å apart.", "This is the lowest state found from nine collinear starts. The list's distances and energies, per Cu, are from rougher runs with fewer k-points, on the structure relaxed from parallel spins. With the full k-points, and relaxed only where that promised a gain, this state lies 1.2 meV per Cu below parallel spins. Relaxing this order promised next to no gain, so its structure is the one to which the parallel start relaxed. The list leaves out further states, from −0.6 up."]}}